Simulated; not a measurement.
{"material": "amorphous Fe₆₃Pt₁₅Si₁₂B₁₀", "nominal_atomic_percent": {"B": 10.0, "Fe": 63.0, "Pt": 15.0, "Si": 12.0}, "how_its_cells_were_made": "The learned potential PET-OMat-S 1.0 cooled 4 melts of about 100 atoms (starting temperature 3300 to 3600 K) at 91 to 100 K/ps, with its pressure corrected to DFT's, to 45% of their starting temperature, and then to 300 K in a few ps. VASP, in r²SCAN at one k-point, with collinear spin from a ferromagnetic start, then relaxed each glass's atoms and volume at 0 K. So fast a quench leaves more disorder than a real glass has, and the composition may really crystallise or unmix.", "cell": "Number 3 of 4. One cell's values scatter about the glass's.", "atoms_in_the_cell": {"B": 10, "Fe": 63, "Pt": 15, "Si": 12}, "structure": {"method": "A learned potential's quench, relaxed in r²SCAN by VASP.", "cubic_cell_side_angstrom": 10.654, "positions_angstrom": {"B": [[8.55, 2.44, 5.08], [3.18, 7.33, 3.71], [5.07, 4.06, 3.79], [8.72, 1.25, 2.16], [1.65, 0.47, 2.28], [8.08, 4.11, 5.51], [6.72, 4.54, 6.56], [0.37, 2.42, 7.1], [7.9, 9.92, 7.53], [7.82, 8.29, 1.87]], "Fe": [[8.69, 9.87, 9.51], [10.29, 8.07, 9.9], [0.81, 9.72, 5.52], [0.7, 9.05, 1.35], [7.86, 7.81, 10.48], [8.63, 7.94, 7.86], [8.06, 3.73, 3.42], [3.98, 2.41, 4.28], [2.16, 7.69, 5.54], [0.96, 6.32, 0.35], [8.75, 2.59, 7.21], [9.05, 9.83, 1.25], [4.49, 7.65, 9.74], [7.36, 0.85, 6.28], [3.88, 2.23, 9.17], [5.96, 6.51, 7.07], [6.77, 10.13, 2.38], [4.61, 4.89, 8.56], [3.18, 10.63, 9.3], [5.72, 7.79, 1.39], [2.92, 5.28, 4.3], [4.97, 0.99, 0.51], [6.33, 1.91, 2.5], [3.8, 8.54, 7.38], [10.41, 0.1, 3.29], [0.94, 5.57, 6.12], [6.81, 7.7, 3.59], [1.75, 2.59, 2.79], [10.33, 1.26, 5.48], [6.76, 6.08, 9.26], [8.99, 9.65, 5.78], [0.02, 1.28, 1.16], [7.67, 6.09, 1.88], [6.19, 9.23, 5.79], [9.2, 5.79, 4.3], [0.35, 3.57, 0.34], [0.93, 6.88, 3.27], [2.46, 1.49, 0.6], [0.64, 8.81, 7.7], [2.97, 7.1, 1.64], [10.43, 4.06, 8.26], [10.08, 2.56, 3.27], [1.9, 0.8, 7.14], [3.82, 0.66, 2.71], [10.04, 4.94, 2.04], [6.3, 9.66, 0.03], [8.08, 0.79, 4.03], [9.69, 7.27, 1.48], [4.85, 6.08, 3.02], [7.06, 0.82, 8.72], [4.71, 7.29, 5.16], [1.73, 3.0, 5.28], [1.26, 2.18, 9.12], [3.69, 9.97, 5.37], [10.25, 7.5, 5.87], [10.07, 3.76, 5.64], [4.72, 4.44, 5.85], [8.54, 3.25, 1.14], [6.41, 2.81, 5.09], [9.88, 0.29, 7.61], [4.71, 8.94, 3.39], [8.58, 5.5, 7.0], [6.64, 5.44, 4.59]], "Pt": [[2.15, 9.22, 3.34], [9.26, 8.47, 3.6], [6.13, 3.09, 10.47], [2.4, 3.86, 7.54], [9.2, 5.54, 10.14], [9.38, 1.85, 9.65], [3.72, 9.47, 0.91], [6.26, 8.76, 8.37], [4.81, 0.31, 7.46], [2.68, 4.31, 10.29], [2.08, 6.62, 8.58], [6.04, 2.92, 7.71], [5.03, 5.58, 0.4], [4.05, 3.33, 1.86], [0.7, 10.45, 9.78]], "Si": [[3.94, 2.29, 6.57], [1.97, 0.84, 4.43], [5.64, 0.51, 4.41], [0.68, 4.58, 3.92], [7.55, 1.04, 0.44], [3.42, 6.08, 6.72], [10.42, 6.45, 8.14], [2.13, 8.47, 10.05], [6.3, 4.26, 1.99], [7.82, 7.41, 5.64], [8.01, 3.75, 9.15], [2.06, 4.87, 1.9]]}}, "density": {"method": "The volume that VASP's r²SCAN gave after the learned potential's quench.", "known_error": "Against 31 measured amorphous metals it was 3% high on average, and its root-mean-square error in a change was 9%.", "g_per_cm3": 9.46}}